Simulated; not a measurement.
{"formula": "Tl3Mn2VF9", "space_group": "P-3m1", "property": "relaxed structure and formation energy", "method": {"name": "r²SCAN+U (U = 1.7 eV on Mn and 1 eV on V)", "program": "our DFT code", "known_error": "On oxides and halides with a U in our tests, it missed measured formation enthalpies by 0.03 eV per atom and volumes by 1% on average. Its competing phases and elements may have used any of our builds. Put on one zero, their energies agreed within 0.13 meV per atom in nine of ten, but about one magnetic run in fifty ended in another state."}, "notes": ["A learned potential took the relaxation's first steps, and DFT finished it. No distortion of lower symmetry was looked for, except any that an order of spins or orbitals brings, so the crystal may be unstable against one.", "The values with spin–orbit coupling rest on a further run, with no atom moved and the spins started along c. All the others leave it out. In our tests on six compounds, our DFT code and VASP differed by 0.01 eV per atom on average in the coupling's effect on the formation energy.", "The hull is built from a list of measured and predicted phases of these elements, in the same method. Most of those were relaxed by a learned potential and then loosely by DFT, which in a few left the potential's cell as it was.", "The energies of the metals with a U, and of O₂, F₂ and Cl₂, each have a shift that is fitted to measured formation enthalpies.", "In our tests on fluorides of Cr and Co, the method favoured the metal's higher valence by about 0.2 eV per metal atom, which bears on the energy above the hull.", "A label such as Tl1 counts that element's sites, in the structure's order.", "The formation energy is relative to hcp Tl, Mn's fitted energy, V's fitted energy and F₂'s fitted energy.", "Our list of phases has no other structure of this formula, so none was compared.", "In our tests on five chlorides and bromides, the gap in r²SCAN with a U was up to 1.5 eV too narrow. We have tested no fluoride, whose gap may be several eV too narrow.", "With spin–orbit coupling a gap in r²SCAN+U is usually too narrow, so it needn't be nearer the real one than the gap without.", "r²SCAN+U can choose the wrong magnetic order, or give one to a crystal that really has none."], "caution": "Some of these results are doubtful; see the notes after them.", "values": {"formation_energy_eV_per_atom": -2.589, "energy_above_hull_meV_per_atom": 1, "band_gap_eV": 1.35, "gap_is_direct": true, "least_direct_gap_eV": 1.35, "density_g_per_cm3": 6.93, "volume_Å3_per_atom": 15.09, "magnetic_order": "ferrimagnetic", "kind_of_order_is_decided_in_this_method": false, "net_moment_μB_per_formula_unit": 3.0, "formation_energy_with_spin_orbit_eV_per_atom": -2.549, "band_gap_with_spin_orbit_eV": 1.15, "dimensions_of_bonding": 3, "is_polar": false, "nearest_neighbours_Å": {"V–F": 2.1, "Mn–F": 2.12, "Tl–F": 2.97}, "neighbours": {"Tl1": "12 F at 2.99 Å [TlF₁₂ cuboctahedron]", "Tl2": "12 F (3 at 2.97, 6 at 2.99 and 3 at 3.00 Å) [TlF₁₂ cuboctahedron]", "Mn": "6 F at 2.12 Å [MnF₆ octahedron]", "V": "6 F at 2.10 Å [VF₆ octahedron]", "F1": "2 Mn at 2.12 Å (180° apart) and 4 Tl (2 at 2.99 and 2 at 3.00 Å)", "F2": "1 V at 2.10 Å, 1 Mn at 2.12 Å (V–F–Mn 180°) and 4 Tl (1 at 2.97 and 3 at 2.99 Å)"}, "shortest_distances_of_other_pairs_Å": {"Tl–Mn": 3.64, "Tl–V": 3.66}, "lowest_mixture_of_other_formulas": [{"formula": "TlMnF3", "space_group": "Pm-3m", "share_of_atoms": 0.667, "formation_energy_eV_per_atom": -2.581, "structure_is_from": "the Materials Project"}, {"formula": "TlVF3", "space_group": "Pm-3m", "share_of_atoms": 0.333, "formation_energy_eV_per_atom": -2.61, "structure_is_by_analogy": true}], "energy_above_that_mixture_meV_per_atom": 1}, "structure": {"cell": {"a": 5.976, "c": 7.318}, "sites": [["Tl", "1a", 0, 0, 0], ["Tl", "2d", "1/3", "2/3", 0.3349], ["Mn", "2d", "1/3", "2/3", 0.8321], ["V", "1b", 0, 0, 0.5], ["F", "3e", 0.5, 0, 0], ["F", "6i", 0.1656, 0.8344, 0.6648]], "relaxed_in": "r²SCAN+U (U = 1.7 eV on Mn and 1 eV on V)", "before_relaxation": {"source": "a calculated one from the Alexandria database", "space_group": "P-3m1", "cell": {"a": 6.082, "c": 7.444}, "sites": [["Tl", "1a", 0, 0, 0], ["Tl", "2d", "1/3", "2/3", 0.3347], ["Mn", "2d", "1/3", "2/3", 0.8325], ["V", "1b", 0, 0, 0.5], ["F", "3e", 0.5, 0, 0], ["F", "6i", 0.1662, 0.8338, 0.6656]]}}, "notes_on_the_results": {"notes": ["Through its 12 F, Tl1 shares faces with 6 Tl, 6 Mn and 2 V, and corners with 12 Tl. Through its 12 F, Tl2 shares faces with 6 Tl, 5 Mn and 3 V, and corners with 12 Tl. Through its 6 F, Mn shares faces with 8 Tl, and corners with 3 Mn (Mn–F–Mn 180°) and 3 V. Through its 6 F, V shares faces with 8 Tl, and corners with 6 Mn.", "The relaxed crystal is itself among the listed phases, one from Alexandria.", "The magnetic order is undecided, since the lowest states are too close to rank with confidence.", "Occupations of the d shells' natural orbitals, out of 1 for each spin, with U = 1.7 eV on Mn and 1 eV on V: Mn, majority 1.00 × 3, 0.99 × 2 and minority 0.07 × 2, 0.02 × 3; V, majority 0.99 × 3, 0.11 × 2 and minority 0.09 × 2, 0.03 × 3.", "The band gap is direct, at L. Both edges of the gap belong to the majority spin. The valence bands are as high at M, to within 0.01 eV."]}, "run_times": {"relaxation_and_ground_state": ["The learned potential PET-OMat, first guess at the structure, which DFT may not use (15 atoms): 12 s on 4 vCPUs (Intel Xeon).", "Our DFT code, r²SCAN+U single point, 7 runs (spin-polarised): from 11 s (15 atoms, 4×4×4 k-mesh, light settings) to 35 s (30 atoms, 32 k-points, light settings) on 4 vCPUs (Intel Xeon), summing to 2.5 min.", "Our DFT code, r²SCAN+U single point, 4 runs (30 atoms, 32 k-points, spin-polarised, light settings): 7 to 26 s each on 16 vCPUs, summing to 54 s.", "Our DFT code, r²SCAN+U relaxation (15 atoms, 36 k-points, spin-polarised, 6 steps): 27 s on 4 vCPUs (Intel Xeon).", "Our DFT code, r²SCAN+U relaxation, 4 runs (spin-polarised): from 8 s (15 atoms, 240 k-points, 2 steps) to 49 s (15 atoms, 288 k-points, 4 steps) on 16 vCPUs, summing to 1.8 min.", "Our DFT code, r²SCAN+U single point with band energies, 2 runs (15 atoms, 288 k-points, spin-polarised): 17 s (bands at 13 k-points) and 18 s (bands at 38 k-points) on 16 vCPUs.", "Our DFT code, r²SCAN+U single point with band energies (15 atoms, 36 k-points, bands at 11 k-points, spin-polarised): 36 s on 4 vCPUs (Intel Xeon).", "Our DFT code, r²SCAN+U+SOC single point with band energies, 2 runs (15 atoms, 36 k-points): 17 s (with a search for the band edges over many further k-points) and 29 s (bands at 11 k-points) on 16 vCPUs.", "Together these used 79 vCPU-minutes."]}}